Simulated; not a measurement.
{"material": "amorphous Y₀.₆Al₀.₄O₁.₅ on monolayer MoS₂", "family": "amorphous insulators on monolayer channels", "design": {"channel": "MoS2", "host": "Y", "guest": "Al", "share": 0.4, "nitrogen": 0}, "what": "one periodic stack of amorphous Y₀.₆Al₀.₄O₁.₅ and monolayer MoS₂, with two interfaces", "formula": "Al19Mo12Y29H8O76S24", "method": "A stack is periodic, with one perfect trigonal prismatic sheet of 12 formula units between the two faces of a film of the insulator. The film was melted and quenched alone by the learned potential PET-MAD, with every mass set to 25 u, and four hydrogens on each face, which extra anions balance (two H₂O in an oxide). Restraints kept it within 21 Å, the anions apart, and each hydrogen on an anion near its face. That potential, with D3's dispersion, laid the sheet on the film and set the stack's height. Then r²SCAN+rVV10 relaxed its atoms for up to about eight steps at Γ, and r²SCAN at one other k-point lined up the sheet and the film's middle by the potentials at their atoms. The insulator's edges are medians over 6 cells of the glass alone, which PET-MAD quenched and r²SCAN relaxed. They are from PBE0 with 1/ε∞ of exact exchange, in one snapshot of PET-MAD's zero-point and 300 K vibrations. The sheet is cut from the 2H crystal, as r²SCAN+rVV10 relaxes that. Its edges are the free sheet's in HSE06, each moved as spin–orbit coupling moves r²SCAN's. The code is our DFT code, but for the crystal, the spin–orbit shifts and the glass's ε∞, which are VASP's.", "check_against_measurements": {"summary": "This method failed its check, against 20 barriers for holes by photoemission on MoS₂ and WS₂ of one or more layers. A change of insulator was 1.31 eV off (root mean square), where 0.5 was allowed and predicting no change gives 1.28. The values were 1.0 eV off, and the worst, one each of TiO₂ and ZnO, 2.5 eV. Three changes of channel on silica were 0.95 eV off, against 0.57. Six conduction edges by internal photoemission were from 0.4 eV too low to 1.4 eV too high. These figures are from before hydrogen was tethered to the anions in the melt. The channel's gap, which the barrier for electrons subtracts, is unchecked, as are the density, the permittivity and the bonds.", "properties": {}}, "caveats": ["The barriers rest on the dipoles of the film's faces, which the potential and the assumed amount of hydrogen set, and the standard errors leave that out. The potential feels no long-range field, and nothing keeps a film unpolarised. So a stack's barriers are for the film's middle, between faces whose own can differ by 2 eV. An insulator that is grown on a sheet may meet it quite differently, and its screening of the sheet's gap isn't included.", "A stack has a gap if r²SCAN gives it over 0.3 eV at its one k-point. The others are averaged in, and the mean is unsound if they are the majority.", "By our own rule, a cell is partly crystallised if its cations' strongest Bragg peak is over half a perfect crystal's. Glassy ones have 0.15 to 0.4 of it, and some lie between.", "The hybrid's gaps of these glasses can miss those of real films by about 2 eV either way. Silica's is 9.9 eV against a measured 8.9 (Afanas'ev and Stesmans, 2000).", "The quick quench leaves defects in some films, such as molecules of water, or silicon with under four anions."], "this_stack": {"electron_barrier_ev": 2.816, "hole_barrier_ev": 1.302, "r2scan_gap_at_one_k_point_ev": 2.072}, "mean_of_all_stacks": {"electron_barrier_ev": 3.215, "hole_barrier_ev": 0.903, "percent_with_a_gap": 100.0}, "partly_crystallised": false, "strongest_bragg_peak_of_the_cations": 0.198, "closest_pair_across_without_hydrogen": {"atoms": "S–O", "angstrom": 2.91}, "hydrogens_on_no_anion": 0, "oxygens_with_two_or_more_hydrogens": 0, "quench_ps": 14.1, "structure_from_learned_potential": {"lattice_angstrom": [[11.0, 0.0, 0.0], [-5.5, 9.526, 0.0], [0.0, 0.0, 26.12]], "sites_fractional": [["Mo", 0.1543, 0.6547, 0.0604], ["S", 0.8225, 0.3237, 0.9993], ["S", 0.8231, 0.3245, 0.1181], ["Mo", 0.3224, 0.9896, 0.0606], ["S", 0.9906, 0.6575, 0.0005], ["S", 0.9888, 0.6557, 0.1197], ["Mo", 0.156, 0.1545, 0.0595], ["S", 0.8236, 0.8216, 0.0006], ["S", 0.8228, 0.823, 0.1195], ["Mo", 0.323, 0.4902, 0.0596], ["S", 0.9899, 0.1554, 0.9998], ["S", 0.99, 0.1567, 0.118], ["Mo", 0.4892, 0.8214, 0.0598], ["S", 0.1566, 0.4905, 0.0001], ["S", 0.1552, 0.4881, 0.1193], ["Mo", 0.4911, 0.323, 0.0597], ["S", 0.156, 0.9877, 0.0007], ["S", 0.156, 0.9898, 0.1202], ["Mo", 0.656, 0.6556, 0.0601], ["S", 0.3234, 0.3225, 0.0002], ["S", 0.3229, 0.3223, 0.1183], ["Mo", 0.8229, 0.9886, 0.0594], ["S", 0.4903, 0.6561, 0.0003], ["S", 0.4896, 0.6556, 0.1196], ["Mo", 0.6561, 0.1564, 0.0591], ["S", 0.3208, 0.8216, 0.002], ["S", 0.3229, 0.8222, 0.1195], ["Mo", 0.8234, 0.4909, 0.0593], ["S", 0.4884, 0.155, 0.0003], ["S", 0.4912, 0.1571, 0.1194], ["Mo", 0.99, 0.8221, 0.0604], ["S", 0.6564, 0.4906, 0.0004], ["S", 0.6569, 0.4897, 0.1194], ["Mo", 0.9895, 0.3233, 0.059], ["S", 0.6557, 0.9885, 0.9999], ["S", 0.6554, 0.9888, 0.1182], ["O", 0.0711, 0.548, 0.3206], ["O", 0.287, 0.7006, 0.3823], ["O", 0.2712, 0.7254, 0.4935], ["Al", 0.7881, 0.4901, 0.7298], ["O", 0.8208, 0.1368, 0.8635], ["Al", 0.3134, 0.7293, 0.7865], ["O", 0.4371, 0.7978, 0.5845], ["O", 0.0929, 0.0326, 0.4074], ["O", 0.8745, 0.2235, 0.4894], ["Al", 0.0359, 0.4471, 0.7464], ["O", 0.5032, 0.7595, 0.2817], ["O", 0.3937, 0.2752, 0.6546], ["O", 0.0485, 0.7406, 0.3972], ["O", 0.7053, 0.761, 0.7235], ["O", 0.9107, 0.449, 0.7027], ["O", 0.1282, 0.3916, 0.4009], ["Y", 0.8895, 0.9429, 0.3588], ["O", 0.3104, 0.912, 0.2447], ["Y", 0.3482, 0.3401, 0.5832], ["Y", 0.4625, 0.0266, 0.605], ["Al", 0.2161, 0.3207, 0.2706], ["Y", 0.7322, 0.9879, 0.4658], ["Al", 0.3675, 0.9089, 0.4935], ["O", 0.8437, 0.0426, 0.2952], ["Y", 0.5746, 0.4155, 0.4662], ["O", 0.9027, 0.6699, 0.7412], ["O", 0.168, 0.1377, 0.5595], ["Y", 0.4787, 0.0425, 0.7343], ["O", 0.5796, 0.0404, 0.3442], ["Y", 0.5111, 0.5858, 0.2942], ["Y", 0.0006, 0.199, 0.5479], ["Y", 0.9121, 0.628, 0.3295], ["O", 0.8208, 0.5245, 0.5188], ["O", 0.6135, 0.1945, 0.6722], ["O", 0.2956, 0.8813, 0.797], ["Al", 0.9474, 0.1462, 0.2431], ["O", 0.9446, 0.3554, 0.5918], ["O", 0.5652, 0.2857, 0.582], ["Y", 0.2679, 0.3129, 0.7132], ["O", 0.6333, 0.7954, 0.517], ["O", 0.1029, 0.1394, 0.2355], ["Y", 0.957, 0.1592, 0.7948], ["O", 0.468, 0.5871, 0.6565], ["O", 0.2993, 0.6208, 0.8359], ["Al", 0.8861, 0.8205, 0.7413], ["O", 0.0402, 0.7718, 0.6051], ["O", 0.664, 0.0826, 0.5695], ["O", 0.0399, 0.9171, 0.7006], ["O", 0.3764, 0.42, 0.2338], ["Y", 0.3991, 0.8565, 0.3143], ["O", 0.7523, 0.6423, 0.447], ["Al", 0.403, 0.0042, 0.8481], ["O", 0.8984, 0.082, 0.6207], ["Al", 0.1971, 0.5291, 0.356], ["O", 0.8244, 0.1662, 0.2084], ["O", 0.0095, 0.7763, 0.4955], ["O", 0.4963, 0.5042, 0.3959], ["Y", 0.4089, 0.6443, 0.5245], ["Al", 0.9576, 0.4028, 0.2829], ["O", 0.9378, 0.9386, 0.7922], ["O", 0.18, 0.2157, 0.7888], ["O", 0.6564, 0.2702, 0.4562], ["O", 0.698, 0.8328, 0.4039], ["O", 0.1859, 0.3392, 0.6369], ["O", 0.3156, 0.0992, 0.8544], ["O", 0.3214, 0.9882, 0.5401], ["Al", 0.5765, 0.5767, 0.7028], ["O", 0.6135, 0.3631, 0.8793], ["Y", 0.1703, 0.0147, 0.7902], ["Y", 0.7524, 0.2927, 0.8419], ["O", 0.3631, 0.1521, 0.7466], ["O", 0.2673, 0.9189, 0.4389], ["Al", 0.6487, 0.8891, 0.7274], ["O", 0.2907, 0.4703, 0.3186], ["Y", 0.7457, 0.2924, 0.5366], ["Al", 0.1279, 0.4431, 0.6084], ["Y", 0.1452, 0.007, 0.4915], ["Y", 0.6798, 0.9004, 0.5953], ["O", 0.2619, 0.2238, 0.3149], ["Y", 0.7952, 0.7302, 0.5284], ["Y", 0.2061, 0.0308, 0.2724], ["O", 0.688, 0.3879, 0.7799], ["O", 0.3083, 0.998, 0.3435], ["Y", 0.0126, 0.9573, 0.6208], ["Y", 0.3765, 0.7211, 0.6652], ["O", 0.4539, 0.9237, 0.8929], ["Al", 0.5696, 0.3201, 0.6489], ["O", 0.465, 0.4659, 0.7516], ["Y", 0.0859, 0.7282, 0.6811], ["O", 0.3197, 0.8956, 0.6739], ["Y", 0.0581, 0.6402, 0.5477], ["O", 0.8356, 0.2914, 0.3273], ["O", 0.4747, 0.8125, 0.7512], ["O", 0.7317, 0.6759, 0.3334], ["O", 0.035, 0.8776, 0.3196], ["Y", 0.905, 0.3421, 0.4162], ["Al", 0.9051, 0.6154, 0.4495], ["O", 0.1887, 0.619, 0.7381], ["O", 0.4951, 0.4958, 0.5256], ["Al", 0.7588, 0.112, 0.3348], ["Y", 0.4684, 0.3091, 0.8086], ["Y", 0.8382, 0.2081, 0.6707], ["Y", 0.2719, 0.3042, 0.3903], ["O", 0.802, 0.7969, 0.6053], ["O", 0.2094, 0.4454, 0.5483], ["O", 0.9191, 0.9825, 0.5111], ["O", 0.5548, 0.1189, 0.8131], ["O", 0.8274, 0.4948, 0.3947], ["O", 0.3759, 0.2252, 0.4418], ["O", 0.0562, 0.3291, 0.2602], ["Y", 0.4862, 0.1067, 0.4085], ["Al", 0.181, 0.7117, 0.4322], ["O", 0.5262, 0.9763, 0.4628], ["Al", 0.6595, 0.6611, 0.3965], ["O", 0.8391, 0.1078, 0.3932], ["O", 0.5963, 0.9247, 0.6676], ["O", 0.0325, 0.556, 0.4595], ["O", 0.7695, 0.0636, 0.742], ["O", 0.0394, 0.2994, 0.7209], ["O", 0.9548, 0.3732, 0.8043], ["O", 0.8829, 0.4963, 0.2525], ["O", 0.1627, 0.6094, 0.626], ["Al", 0.1532, 0.9222, 0.3803], ["O", 0.6694, 0.4864, 0.681], ["H", 0.3157, 0.8802, 0.2108], ["H", 0.8247, 0.4608, 0.2226], ["H", 0.3788, 0.4042, 0.1974], ["H", 0.7316, 0.0874, 0.2043], ["H", 0.3537, 0.6634, 0.8661], ["H", 0.7525, 0.0473, 0.8775], ["H", 0.3947, 0.8724, 0.9211], ["H", 0.5735, 0.3392, 0.9131]]}, "structure_after_r2scan": {"lattice_angstrom": [[11.0, 0.0, 0.0], [-5.5, 9.526, 0.0], [0.0, 0.0, 26.12]], "sites_fractional": [["Mo", 0.152, 0.6387, 0.0537], ["S", 0.8196, 0.3073, 0.9926], ["S", 0.8195, 0.3063, 0.1122], ["Mo", 0.3195, 0.973, 0.0528], ["S", 0.9867, 0.6399, 0.9934], ["S", 0.9856, 0.6395, 0.1133], ["Mo", 0.1532, 0.1395, 0.0524], ["S", 0.82, 0.8063, 0.9934], ["S", 0.8203, 0.8078, 0.1131], ["Mo", 0.3195, 0.4733, 0.0529], ["S", 0.9866, 0.1396, 0.9925], ["S", 0.9879, 0.1401, 0.1119], ["Mo", 0.4858, 0.8061, 0.0526], ["S", 0.153, 0.4737, 0.9931], ["S", 0.1523, 0.4715, 0.113], ["Mo", 0.487, 0.307, 0.0531], ["S", 0.1527, 0.9721, 0.9929], ["S", 0.1537, 0.9738, 0.1128], ["Mo", 0.6531, 0.6405, 0.0535], ["S", 0.3205, 0.307, 0.9929], ["S", 0.3193, 0.3062, 0.1123], ["Mo", 0.8202, 0.9737, 0.0528], ["S", 0.4866, 0.6396, 0.993], ["S", 0.4857, 0.6401, 0.1128], ["Mo", 0.6529, 0.1396, 0.0524], ["S", 0.3169, 0.804, 0.9939], ["S", 0.3199, 0.8067, 0.113], ["Mo", 0.8196, 0.4735, 0.053], ["S", 0.4859, 0.1402, 0.9931], ["S", 0.4868, 0.1396, 0.1126], ["Mo", 0.9866, 0.8066, 0.0533], ["S", 0.6536, 0.4751, 0.9938], ["S", 0.6531, 0.4734, 0.1133], ["Mo", 0.9864, 0.3061, 0.0526], ["S", 0.6533, 0.9727, 0.9928], ["S", 0.6518, 0.9721, 0.1118], ["O", 0.0734, 0.5522, 0.3224], ["O", 0.2868, 0.7021, 0.3853], ["O", 0.2694, 0.7308, 0.4963], ["Al", 0.7903, 0.4983, 0.7297], ["O", 0.8212, 0.1444, 0.8661], ["Al", 0.3119, 0.7361, 0.7884], ["O", 0.4317, 0.8018, 0.5885], ["O", 0.0935, 0.0384, 0.4091], ["O", 0.8693, 0.2263, 0.4919], ["Al", 0.0342, 0.4465, 0.7454], ["O", 0.5023, 0.7601, 0.2867], ["O", 0.3914, 0.2858, 0.6555], ["O", 0.0485, 0.7438, 0.3988], ["O", 0.7144, 0.7749, 0.7274], ["O", 0.909, 0.4517, 0.7034], ["O", 0.1267, 0.3922, 0.4027], ["Y", 0.887, 0.9459, 0.3621], ["O", 0.3062, 0.9092, 0.2469], ["Y", 0.3448, 0.3534, 0.5854], ["Y", 0.4635, 0.0227, 0.6078], ["Al", 0.2129, 0.321, 0.2711], ["Y", 0.729, 0.9895, 0.4696], ["Al", 0.3652, 0.9142, 0.4957], ["O", 0.8429, 0.0467, 0.2974], ["Y", 0.5686, 0.4158, 0.4704], ["O", 0.9048, 0.6775, 0.7418], ["O", 0.1646, 0.1486, 0.5645], ["Y", 0.4763, 0.044, 0.7343], ["O", 0.578, 0.0444, 0.3463], ["Y", 0.5078, 0.5846, 0.2985], ["Y", 0.9888, 0.1971, 0.551], ["Y", 0.9109, 0.6312, 0.332], ["O", 0.8273, 0.5307, 0.5214], ["O", 0.6057, 0.1997, 0.6733], ["O", 0.2991, 0.8906, 0.7991], ["Al", 0.9455, 0.1425, 0.2439], ["O", 0.9431, 0.3474, 0.5992], ["O", 0.5655, 0.2955, 0.5823], ["Y", 0.2682, 0.3163, 0.7165], ["O", 0.6321, 0.7999, 0.5223], ["O", 0.1035, 0.1401, 0.2366], ["Y", 0.9586, 0.1645, 0.7973], ["O", 0.5302, 0.6571, 0.6502], ["O", 0.3113, 0.6676, 0.848], ["Al", 0.8931, 0.8311, 0.7446], ["O", 0.0525, 0.7901, 0.6069], ["O", 0.6724, 0.086, 0.5757], ["O", 0.0474, 0.9283, 0.7045], ["O", 0.3737, 0.4241, 0.2347], ["Y", 0.3977, 0.8582, 0.3172], ["O", 0.7475, 0.6381, 0.4497], ["Al", 0.4103, 0.0149, 0.8492], ["O", 0.9009, 0.0818, 0.6257], ["Al", 0.1968, 0.5314, 0.3585], ["O", 0.8216, 0.1292, 0.2], ["O", 0.0123, 0.785, 0.4957], ["O", 0.4936, 0.5059, 0.3954], ["Y", 0.4062, 0.6507, 0.5278], ["Al", 0.9605, 0.4079, 0.2849], ["O", 0.9448, 0.9467, 0.7961], ["O", 0.1852, 0.227, 0.7934], ["O", 0.653, 0.2737, 0.46], ["O", 0.6984, 0.8334, 0.4086], ["O", 0.2471, 0.4321, 0.6496], ["O", 0.3271, 0.1137, 0.8563], ["O", 0.3221, 0.9945, 0.5427], ["Al", 0.5901, 0.5969, 0.7006], ["O", 0.612, 0.3616, 0.8809], ["Y", 0.175, 0.0247, 0.794], ["Y", 0.757, 0.3007, 0.8412], ["O", 0.3631, 0.1594, 0.7473], ["O", 0.2664, 0.9238, 0.4411], ["Al", 0.6475, 0.8947, 0.7312], ["O", 0.2842, 0.4689, 0.3195], ["Y", 0.7438, 0.2957, 0.5404], ["Al", 0.1261, 0.4528, 0.6128], ["Y", 0.1487, 0.0183, 0.4941], ["Y", 0.672, 0.8847, 0.6045], ["O", 0.2626, 0.2271, 0.3155], ["Y", 0.802, 0.7435, 0.5289], ["Y", 0.2048, 0.0312, 0.2751], ["O", 0.6932, 0.4014, 0.7811], ["O", 0.3071, 0.0009, 0.3458], ["Y", 0.0207, 0.9674, 0.6243], ["Y", 0.3673, 0.7084, 0.6676], ["O", 0.4659, 0.9504, 0.8984], ["Al", 0.5661, 0.3265, 0.6492], ["O", 0.4663, 0.483, 0.7469], ["Y", 0.0883, 0.7366, 0.6827], ["O", 0.3199, 0.893, 0.6767], ["Y", 0.0619, 0.6547, 0.5496], ["O", 0.8353, 0.294, 0.3276], ["O", 0.4715, 0.808, 0.7534], ["O", 0.7315, 0.6788, 0.3363], ["O", 0.0332, 0.8814, 0.3222], ["Y", 0.9042, 0.3443, 0.4189], ["Al", 0.9032, 0.6149, 0.452], ["O", 0.1871, 0.6207, 0.7411], ["O", 0.482, 0.497, 0.5259], ["Al", 0.7572, 0.1153, 0.337], ["Y", 0.4748, 0.3152, 0.8082], ["Y", 0.8245, 0.1999, 0.6717], ["Y", 0.2688, 0.3035, 0.3913], ["O", 0.8143, 0.8037, 0.6063], ["O", 0.1991, 0.4397, 0.5528], ["O", 0.9216, 0.9877, 0.5107], ["O", 0.5577, 0.1302, 0.8122], ["O", 0.8289, 0.4965, 0.3965], ["O", 0.372, 0.2267, 0.4443], ["O", 0.05, 0.3273, 0.2592], ["Y", 0.4863, 0.1111, 0.4111], ["Al", 0.18, 0.7161, 0.4344], ["O", 0.5247, 0.9805, 0.4658], ["Al", 0.6583, 0.6616, 0.399], ["O", 0.8346, 0.11, 0.3957], ["O", 0.5988, 0.9456, 0.6732], ["O", 0.0337, 0.5596, 0.4612], ["O", 0.7679, 0.0675, 0.7478], ["O", 0.0369, 0.2972, 0.7203], ["O", 0.9604, 0.379, 0.8049], ["O", 0.8866, 0.5012, 0.2537], ["O", 0.1535, 0.6186, 0.6259], ["Al", 0.1519, 0.9258, 0.3828], ["O", 0.6717, 0.4943, 0.6808], ["H", 0.3086, 0.8724, 0.2137], ["H", 0.819, 0.4613, 0.2266], ["H", 0.3797, 0.4062, 0.199], ["H", 0.729, 0.0502, 0.2046], ["H", 0.3613, 0.6171, 0.852], ["H", 0.7465, 0.0551, 0.8781], ["H", 0.4199, 0.8495, 0.9003], ["H", 0.5533, 0.3091, 0.9093]]}, "definitions": "The barrier for holes is the channel's valence edge less the insulator's, and that for electrons is the insulator's conduction edge less the channel's. By our own rule, the glass's valence edge passes over one filled level for every 20 anions, which in oxides usually puts it 0.2 to 0.7 eV under the highest, and with nitrogen can put it further. Its conduction edge passes over up to as many empty levels that are spread over fewer than ten atoms.", "run_times": ["r²SCAN and HSE06 on the channel in our DFT code, 2 runs (3 to 12 atoms): 8 to 30 s each on 16 vCPUs (AMD EPYC, Intel Xeon).", "melt, quench and vibrations of the glass with PET-MAD, 6 runs (105 atoms): 1,989 to 2,184 s each on 4 vCPUs (AMD EPYC).", "r²SCAN relaxation of the glass in our DFT code, 6 runs (105 atoms): 94 to 702 s each on 16 vCPUs (AMD EPYC, Intel Xeon).", "levels of the glass in our DFT code, once with HSE06 and twice with dielectric-dependent PBE0, 6 runs (105 atoms): 182 to 399 s each on 16 vCPUs (AMD EPYC, Intel Xeon).", "melt and quench of the film with PET-MAD, 16 runs (132 atoms): 897 to 2,936 s each on 4 vCPUs (AMD EPYC, Intel Xeon).", "relaxation of the sheet on the film with PET-MAD and D3, 16 runs (168 atoms): 402 to 1,343 s each on 4 vCPUs (AMD EPYC).", "r²SCAN+rVV10 relaxation of the stack in our DFT code, 16 runs (168 atoms): 68 to 180 s each on 16 vCPUs (AMD EPYC, Intel Xeon)."]}